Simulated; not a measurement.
{"formula": "Bi2ZnCrO6", "space_group": "P1", "property": "effective masses", "method": {"name": "r²SCAN+U without spin–orbit coupling or phonons, as the bare bands' conductivity masses, averaged over each edge's carriers at 300 K", "program": "The DFT code and BoltzTraP2 26.3.1", "known_error": "We have no test on magnets, whose masses depend strongly on the functional and the U."}, "notes": ["A carrier's mass is the harmonic mean over directions.", "The distance to the next band is the least at one k-point, among the states within 0.1 eV of the edge.", "A density-of-states mass is that of one band with both spins which would hold as many carriers.", "Spin–orbit coupling on its heavy atoms can change the masses markedly.", "The moments are held in their order, which a real crystal may have lost at 300 K. Another order, even of nearly the same energy, can halve or double a heavy mass.", "These masses can depend strongly on the U, and with the same U two codes differed by a quarter in one of our tests. Real carriers in such a crystal may hop as small polarons, which are left out.", "Coordinates of k are in the reciprocal axes of the conventional cell.", "The remaining notes are on the crystal's structure and ground state.", "r²SCAN+U can choose the wrong magnetic order, or give one to a crystal that really has none.", "With a U, an order of the d orbitals can distort a crystal far more than it really does."], "caution": "Some of these results are doubtful; see the notes after them.", "structure": {"cell": {"a": 5.391, "b": 5.468, "c": 5.691, "alpha": 117.17, "beta": 117.55, "gamma": 90.11}, "sites": [["Bi", "1a", 0, 0, 0], ["Bi", "1a", 0.4728, 0.501, 0.971], ["Zn", "1a", 0.723, 0.1921, 0.4595], ["Cr", "1a", 0.1701, 0.6426, 0.3863], ["O", "1a", 0.3279, 0.8287, 0.7936], ["O", "1a", 0.3781, 0.3447, 0.389], ["O", "1a", 0.4111, 0.8259, 0.3299], ["O", "1a", 0.8534, 0.3712, 0.2764], ["O", "1a", 0.8893, 0.8638, 0.2877], ["O", "1a", 0.9951, 0.3651, 0.8997]], "relaxed_in": "r²SCAN+U (U = 1 eV on Cr)", "starting_structure": "a calculated one from the Alexandria database"}, "values": {"electron_mass_mₑ": 2.7, "electron_masses_by_direction_mₑ": {"at 10° from [10−1]": 1.6, "at 19° from [1−10]": 3.3, "at 11° from [111]": 6.7}, "electron_density_of_states_mass_mₑ": 1.9, "effective_density_of_conduction_states_at_300_K_per_cm3": 6.5e+19, "conduction_bottom_at": "Γ", "distance_to_the_next_conduction_band_of_its_spin_eV": 2.14, "distance_to_the_conduction_bottom_of_the_other_spin_eV": 1.61, "hole_mass_mₑ": 2.8, "hole_masses_by_direction_mₑ": {"at 6° from [01−1]": 1.4, "at 12° from [1−1−1]": 3.6, "at 11° from [111]": 15}, "hole_density_of_states_mass_mₑ": 3.1, "effective_density_of_valence_states_at_300_K_per_cm3": 1.4e+20, "valence_top_at": "near k = (0.43, 0.43, −0.57)", "distance_to_the_next_valence_band_of_its_spin_eV": 0.33, "distance_to_the_valence_top_of_the_other_spin_eV": 0.6}, "ground_state": {"method": "r²SCAN+U", "program": "dft", "energy_above_hull_meV_per_atom": 86, "magnetic_order": "ferromagnetic"}, "notes_on_the_results": {"notes": ["HSE06 puts the valence top at zone-boundary point k = (0.5, 0.5, −0.5), so the holes' masses may differ from these.", "The gap of these bands, 0.61 eV, is well under HSE06's, 1.90, but HSE06 can overstate the gaps of such compounds, so either may be the nearer.", "The remaining notes are on the crystal's structure and ground state.", "The crystal's relaxation began in space group R3 with 10 atoms in the primitive cell, and didn't keep that symmetry.", "In our tests on oxides of tetravalent or pentavalent Cr, so narrow a gap in r²SCAN with a U was typically a quarter of HSE06's. So it may be several times too narrow, though the only one that we could set against measurement was too wide."]}, "run_times": {"this_property": ["r²SCAN+U single point with band energies, 6 runs (10 atoms, 7×7×7 k-mesh, spin-polarised): from 21 s (bands at 1 k-point) to 34 s (bands at 320 k-points) on 16 vCPUs (AMD EPYC), summing to 3.1 min.", "BoltzTraP2, band interpolation and Boltzmann transport (10 atoms, 3 bands, 741 irreducible k-points): 15 s on 4 vCPUs (AMD EPYC).", "Together these used 51 vCPU-minutes."]}}